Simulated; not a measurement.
{"formula": "Bi(CO3)F", "space_group": "P-62m", "property": "relaxed structure and formation energy", "method": {"name": "r²SCAN", "program": "dft", "known_error": "On oxides and halides in our tests, it missed measured formation enthalpies by 0.07 eV per atom and volumes by 1% on average. Its competing phases and elements may have used any of our builds. Put on one zero, their energies agreed within 0.13 meV per atom in nine of ten, but about one magnetic run in fifty ended in another state."}, "notes": ["A learned potential took the relaxation's first steps, and DFT finished it. No distortion of lower symmetry was looked for, except any that an order of spins or orbitals brings, so the crystal may be unstable against one.", "The values with spin–orbit coupling rest on a further run, with no atom moved. All the others leave it out. In our tests on four compounds of Pb, formation energies lay 0.12 eV per atom below measured enthalpies on average without the coupling, and 0.03 below with it.", "The hull is built from a list of measured and predicted phases of these elements, in the same method. Most of those were relaxed by a learned potential and then loosely by DFT, which in a few left the potential's cell as it was.", "Without spin–orbit coupling, which lowers free atoms of Tl, Pb, Bi and Po, the cohesive energy is too high.", "A label such as O1 counts that element's sites, in the structure's order.", "Our list of phases has no other structure of this formula, so none was compared.", "With spin–orbit coupling a gap in r²SCAN is usually too narrow, so it needn't be nearer the real one than the gap without."], "structure": {"cell": {"a": 7.118, "c": 4.836}, "sites": [["Bi", "3f", 0.3235, 0, 0], ["C", "3g", 0.6077, 0, 0.5], ["O", "3g", 0.4258, 0, 0.5], ["O", "6i", 0.6931, 0, 0.2677], ["F", "1a", 0, 0, 0], ["F", "2c", "1/3", "2/3", 0]], "relaxed_in": "r²SCAN", "before_relaxation": {"source": "a guess, made by putting other elements into another crystal's structure, and relaxing or resizing it with learned potentials", "space_group": "P-62m", "cell": {"a": 7.126, "c": 4.838}, "sites": [["Bi", "3f", 0.3241, 0, 0], ["C", "3g", 0.6085, 0, 0.5], ["O", "3g", 0.4261, 0, 0.5], ["O", "6i", 0.6935, 0, 0.2677], ["F", "1a", 0, 0, 0], ["F", "2c", "1/3", "2/3", 0]]}}, "values": {"formation_energy_eV_per_atom": -1.68, "energy_above_hull_meV_per_atom": 13, "cohesive_energy_eV_per_atom": 4.9, "band_gap_eV": 3.83, "gap_is_direct": true, "least_direct_gap_eV": 3.83, "density_g_per_cm3": 6.76, "volume_Å3_per_atom": 11.79, "magnetic_order": "none", "formation_energy_with_spin_orbit_eV_per_atom": -1.579, "band_gap_with_spin_orbit_eV": 3.02, "least_direct_gap_with_spin_orbit_eV": 3.02, "dimensions_of_bonding": 3, "is_polar": false, "nearest_neighbours_Å": {"C–O": 1.28, "Bi–F": 2.3}, "neighbours": {"Bi": "3 F (1 at 2.30 and 2 at 2.41 Å) and 8 O (2 at 2.53, 4 at 2.59 and 2 at 2.93 Å)", "C": "3 O (2 at 1.28 and 1 at 1.30 Å)", "O1": "1 C at 1.30 Å and 2 Bi at 2.53 Å", "O2": "1 C at 1.28 Å and 3 Bi (2 at 2.59 and 1 at 2.93 Å)", "F1": "3 Bi at 2.30 Å", "F2": "3 Bi at 2.41 Å"}, "shortest_distances_of_other_pairs_Å": {"Bi–C": 3.15, "Bi–Bi": 3.99}, "lowest_mixture_of_other_formulas": [{"formula": "Bi2(CO3)3", "space_group": "I2_13", "share_of_atoms": 0.778, "formation_energy_eV_per_atom": -1.429, "structure_is_by_analogy": true}, {"formula": "BiF3", "space_group": "Pnma", "share_of_atoms": 0.222, "formation_energy_eV_per_atom": -2.612, "structure_is_from": "the Materials Project"}], "energy_above_that_mixture_meV_per_atom": 13}, "notes_on_the_results": {"notes": ["Through its 8 O and 3 F, Bi shares faces with 6 Bi, edges with 2 C, and corners with 2 Bi and 4 C. Through its 3 O, C shares edges with 2 Bi, and corners with 4 Bi.", "The formation energy is relative to rhombohedral Bi, graphite, O₂ molecules and F₂ molecules.", "The relaxed crystal is itself among the listed phases, one built by analogy with a form of LaCO₃F.", "No moments survive from a start with parallel spins.", "The band gap is direct, at Γ. The valence bands are as high at M, to within 0.01 eV.", "Without spin–orbit coupling, a wide gap in r²SCAN of an oxide of Bi is typically within about 10% of the measured edge of absorption."]}, "run_times": {"relaxation_and_ground_state": ["The learned potential PET-MAD, first guess at the structure, which DFT may not use (18 atoms): 13 s on 4 vCPUs (AMD EPYC).", "r²SCAN single point, 3 runs (18 atoms): from 8 s (36 k-points) to 20 s (216 k-points) on 4 vCPUs (AMD EPYC), summing to 47 s.", "r²SCAN relaxation (18 atoms, 80 k-points, 7 steps): 21 s on 4 vCPUs (AMD EPYC).", "r²SCAN single point with band energies, 2 runs (18 atoms, 80 k-points): 12 s (bands at 8 k-points) and 22 s (bands at 48 k-points) on 4 vCPUs (AMD EPYC).", "r²SCAN+SOC single point with band energies, 2 runs (18 atoms, 36 k-points): 17 s (with a search for the band edges over many further k-points) and 18 s (bands at 10 k-points) on 16 vCPUs (AMD EPYC).", "Together these used 17 vCPU-minutes."]}}